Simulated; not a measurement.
{"formula": "DyBiBr6", "space_group": "C2", "property": "Bader charges", "method": {"name": "r²SCAN+rVV10, with Bader's analysis of the density", "program": "our DFT code", "known_error": "In our tests on ten compounds of lanthanides with 4f in the core, our DFT code's charge on the lanthanide was 0.03 to 0.08 e higher than VASP's, and no other element's differed by more."}, "notes": ["A Bader charge is not an oxidation state: in a salt it's usually smaller, and in an alloy it also counts how the atoms share the space.", "Our own script averages the atoms' charges, and gives any maximum of the density on a bond between two like atoms of a non-metal or metalloid to those atoms.", "The values leave out spin–orbit coupling.", "The remaining notes are on the crystal's structure and ground state.", "Dy is calculated as trivalent, with its 4f electrons held in the core, so their moment and levels are left out. Its PAW file is pslibrary's, regenerated with an added f projector that was set by agreement with VASP.", "Without spin–orbit coupling, the gap in r²SCAN+rVV10 of a compound of Pb, Bi or Po can be far wider than the real one, as it is in PbTe and Bi₂Te₃.", "With spin–orbit coupling a gap in r²SCAN+rVV10 is usually too narrow, so it needn't be nearer the real one than the gap without.", "The ground state's values with spin–orbit coupling are our DFT code's without it, plus the changes that VASP finds in r²SCAN, since our DFT code can't add it with our PAW files that hold 4f electrons in the core."], "caution": "The crystal's structure or ground state is in some doubt; see the notes after the results.", "values": {"mean_charges_e": {"Dy": 2.02, "Bi": 1.52, "Br": -0.59}, "mean_basin_volumes_Å3": {"Dy": 15.9, "Bi": 21.7, "Br": 39.4}}, "structure": {"cell": {"a": 7.112, "b": 12.305, "c": 6.774, "beta": 110.33}, "sites": [["Dy", "2a", 0, 0, 0], ["Bi", "2a", 0, 0.6673, 0], ["Br", "4c", 0.2403, 0.0029, 0.7498], ["Br", "4c", 0.2372, 0.8377, 0.2567], ["Br", "4c", 0.2511, 0.6598, 0.7482]], "relaxed_in": "r²SCAN+rVV10", "starting_structure": "a calculated one from the Open Quantum Materials Database"}, "ground_state": {"method": "r²SCAN+rVV10", "program": "our DFT code", "energy_above_hull_meV_per_atom": 1, "magnetic_order_without_4f_moments": "none"}, "notes_on_the_results": {"notes": ["The remaining notes are on the crystal's structure and ground state.", "The ground state's band edges weren't searched for again with spin–orbit coupling, so its gap with that may be too wide."]}, "run_times": {"this_property": ["Our DFT code, r²SCAN+rVV10 single point with Bader charges (8 atoms, 135 k-points): 54 s on 4 vCPUs (Intel Xeon)."]}}